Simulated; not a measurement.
{"formula": "Mg5CdO6", "space_group": "C2/m", "property": "self-trapping of a carrier as a small polaron", "of": {"carrier": "hole"}, "method": {"name": "r²SCAN supercell at one k-point, searched from several distortions in PBEsol, with the carrier's self-interaction avoided by taking its energy from an orbital of the distorted, neutral cell and its forces from a run with a twentieth of it, and corrected for the cell's size", "program": "VASP 6.6.1, with our DFT code for the permittivities, and pydefect 0.10.1 for the correction", "known_error": "In 34 cases in oxides and halides, of which only three were free holes, it agreed with measurement on whether a carrier traps itself."}, "notes": ["The supercell has 96 atoms, and its images lie 10.6 Å apart. In that cell, at one mean-value k-point, away from Γ, VASP relaxed four starting distortions with PBEsol, and then with r²SCAN the lowest that stayed localised. In r²SCAN, at that k-point, the undistorted cell's highest filled orbital is 83% on O and 15% on Cd, counting only what lies within spheres about the atoms. The hole's level is the energy of the highest filled orbital of the distorted, neutral cell.", "The remaining notes are on the crystal's structure and ground state.", "The gap in r²SCAN is typically 20 to 30% too narrow, by our tests."], "caution": "Some of these results are doubtful; see the notes after them.", "structure": {"cell": {"a": 5.284, "b": 9.145, "c": 5.275, "beta": 109.63}, "sites": [["Mg", "2a", 0, 0, 0], ["Mg", "4g", 0, 0.3331, 0], ["Mg", "4h", 0, 0.1675, 0.5], ["Cd", "2d", 0, 0.5, 0.5], ["O", "4i", 0.2371, 0, 0.7657], ["O", "8j", 0.2373, 0.1761, 0.2434]], "relaxed_in": "r²SCAN", "starting_structure": "a calculated one from the Alexandria database"}, "values": {"trapping_energy_eV": null}, "ground_state": {"method": "r²SCAN", "program": "our DFT code", "energy_above_hull_meV_per_atom": 55, "magnetic_order": "none"}, "notes_on_the_results": {"notes": ["The numbers below aren't settled, and the hole may not be trapped at all, since it is spread over many atoms, and bound only by the correction for the cell's size.", "The hole traps itself, and gains 0.39 eV over a free one at the valence-band top. Its level lies 1.29 eV above that edge, and the distortion costs 0.90 eV of that.", "23% of its orbital is on one Cd, with 65% in all on four O nearby. The Cd's 6 bonds to O, of 2.26 to 2.29 Å, shorten by between 0.00 and 0.09 Å.", "These energies already include pydefect's correction for the cell's small size, mostly for the ions' polarisation beyond it. It lowers the hole's energy by 0.43 eV and deepens its level by 0.86 eV, but those parts depend on the supercell, and only the totals belong to the crystal. The correction uses a high-frequency permittivity of 3.3 to 3.4 by axis, and a static permittivity of 12.3 to 13.0 by axis.", "The hole lies partly in Cd's 4d levels, which r²SCAN puts too high, so it may truly sit elsewhere, with another energy.", "Hopping barrier: not settled, since at a hop's midpoint the carrier spreads too far for this cell to show whether it is still bound."]}, "run_times": {"this_property": ["Our DFT code, r²SCAN single point (12 atoms, 100 k-points): 6 s on 4 vCPUs (AMD EPYC).", "Our DFT code, r²SCAN DFPT Γ-point phonons, permittivity and Born charges with their ground state (12 atoms, 100 k-points, further k-points of its own for the field's response): 24 s on 16 vCPUs (AMD EPYC).", "pydefect, finite-size charge corrections, 5 runs: 2 to 5 s each on 4 vCPUs (AMD EPYC), summing to 20 s."]}}